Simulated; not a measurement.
{"material": "amorphous Si₀.₈Er₀.₂O₁.₉ on GaN", "family": "amorphous insulators on GaN and silicon carbide", "design": {"channel": "GaN", "host": "Si", "guest": "Er", "share": 0.2, "nitrogen": 0}, "what": "one periodic stack of amorphous Si₀.₈Er₀.₂O₁.₉ and GaN(0001), with two interfaces", "formula": "Er8Ga120H18N120O85Si32", "method": "Quenched from the melt with the learned potential PET-MAD, and partly relaxed in r²SCAN (our DFT code) with the channel's inner planes held. The barriers use this stack's line-up, HSE06 edges for the channel, and dielectric-dependent PBE0 edges for the vibrating glass. The channel is two mirrored halves, whose backs are capped with hydrogen and face each other across a gap.", "check_against_measurements": {"summary": "Barriers for holes were compared with 18 photoemission values from three groups, mostly of simple oxides on GaN. A change of insulator within one group's values was 0.63 eV off, against 1.03 eV for predicting no change, but among the metal oxides alone it was hardly better than predicting no change. Barriers for electrons failed the same check (1.6 eV off, no better than no change), and oxynitrides, the interface's own dipole and the other properties are unchecked.", "properties": {"barrier for holes": {"bar": "missed, with an error in a change of 0.63 eV, where 0.5 was allowed and predicting no change gives 1.03", "least_change_taken_as_resolved": "0.65 eV"}}, "failed": {"barrier for electrons": "an error in a change of 1.63 eV, against a bar of 0.50 and 1.60 for predicting no change"}}, "known_limit": "Against 12 measured cases on GaN and SiC, ten of this method's conduction edges were within about 0.8 eV, as often high as low. MgO's was about 3 eV too low, and that of an oxide of Al and Ti 1.5 eV too high. So a change in the barrier for electrons between insulators was no better than predicting none. Where our DFT code holds a lanthanide's 4f shell in the core, it uses pslibrary's PAW files with an added f projector. That projector was set by agreement with VASP, so a repeat in VASP isn't wholly independent.", "caveats": ["The learned potential treated Er as Y. DFT has Er with its 4f shell in the core, so the edges leave out any 4f levels.", "By our own rule, a cell is partly crystallised if its cations' strongest Bragg peak is over half a perfect crystal's. Glassy ones have 0.15 to 0.4 of it, and some lie between.", "The hybrid's gaps of these glasses can miss those of real films by about 2 eV either way. Silica's is 9.9 eV against a measured 8.9 (Afanas'ev and Stesmans, 2000), and MgO's barriers on GaN are 2.3 eV for holes and 0.1 for electrons, against a measured 1.2 and 2.8 (Supardan and colleagues, 2019)."], "against_photoemission": "This very pair wasn't compared. In the check's SiO₂ on GaN, the barrier for holes is within 0.1 eV of the median of 2 series of measurements (whose values span 1.2 eV). This design may miss by another amount.", "quench_ps": 13.8, "partly_crystallised": false, "strongest_bragg_peak_of_the_cations": 0.202, "barriers_ev": {"electrons": 4.899, "holes": 0.324}, "r2scan_gap_at_one_k_point_ev": 0.264, "largest_force_left_ev_angstrom": 0.092, "structure_from_learned_potential": {"lattice_angstrom": [[9.567, 5.524, 0.0], [-9.567, 5.524, 0.0], [0.0, 0.0, 47.485]], "sites_fractional": [["Ga", 0.9832, 0.4896, 0.5902], ["Ga", 0.1563, 0.8342, 0.5906], ["Ga", 0.9982, 0.0042, 0.592], ["Ga", 0.1637, 0.3354, 0.5887], ["Ga", 0.3298, 0.6749, 0.5896], ["Ga", 0.3281, 0.1668, 0.5938], ["Ga", 0.4994, 0.498, 0.5855], ["Ga", 0.668, 0.8351, 0.593], ["Ga", 0.4915, 0.0083, 0.5938], ["Ga", 0.6639, 0.3382, 0.5907], ["Ga", 0.8337, 0.6635, 0.5895], ["Ga", 0.8251, 0.1621, 0.5935], ["N", 0.1556, 0.6629, 0.5787], ["N", 0.3259, 0.0013, 0.5775], ["N", 0.1667, 0.1704, 0.5776], ["N", 0.3332, 0.5051, 0.5777], ["N", 0.501, 0.8417, 0.5797], ["N", 0.4894, 0.3278, 0.5765], ["N", 0.6651, 0.6657, 0.5776], ["N", 0.8304, 0.999, 0.5779], ["N", 0.662, 0.1679, 0.579], ["N", 0.8273, 0.4973, 0.5746], ["N", 0.9928, 0.8371, 0.5766], ["N", 0.9951, 0.3269, 0.5771], ["Ga", 0.164, 0.6662, 0.5365], ["Ga", 0.333, 0.0009, 0.5367], ["Ga", 0.1673, 0.1662, 0.5365], ["Ga", 0.3326, 0.5004, 0.5354], ["Ga", 0.5017, 0.8363, 0.5372], ["Ga", 0.4984, 0.3306, 0.5356], ["Ga", 0.6682, 0.668, 0.5358], ["Ga", 0.8337, 0.0003, 0.5369], ["Ga", 0.6664, 0.1666, 0.5373], ["Ga", 0.8325, 0.4994, 0.535], ["Ga", 0.9993, 0.8346, 0.5361], ["Ga", 0.9982, 0.3315, 0.5361], ["N", 0.0, 0.5, 0.5227], ["N", 0.1667, 0.8333, 0.5227], ["N", 0.0, 0.0, 0.5227], ["N", 0.1667, 0.3333, 0.5227], ["N", 0.3333, 0.6667, 0.5227], ["N", 0.3333, 0.1667, 0.5227], ["N", 0.5, 0.5, 0.5227], ["N", 0.6667, 0.8333, 0.5227], ["N", 0.5, 0.0, 0.5227], ["N", 0.6667, 0.3333, 0.5227], ["N", 0.8333, 0.6667, 0.5227], ["N", 0.8333, 0.1667, 0.5227], ["Ga", 0.0, 0.5, 0.4815], ["Ga", 0.1667, 0.8333, 0.4815], ["Ga", 0.0, 0.0, 0.4815], ["Ga", 0.1667, 0.3333, 0.4815], ["Ga", 0.3333, 0.6667, 0.4815], ["Ga", 0.3333, 0.1667, 0.4815], ["Ga", 0.5, 0.5, 0.4815], ["Ga", 0.6667, 0.8333, 0.4815], ["Ga", 0.5, 0.0, 0.4815], ["Ga", 0.6667, 0.3333, 0.4815], ["Ga", 0.8333, 0.6667, 0.4815], ["Ga", 0.8333, 0.1667, 0.4815], ["N", 0.1667, 0.6667, 0.468], ["N", 0.3333, 1.0, 0.468], ["N", 0.1667, 0.1667, 0.468], ["N", 0.3333, 0.5, 0.468], ["N", 0.5, 0.8333, 0.468], ["N", 0.5, 0.3333, 0.468], ["N", 0.6667, 0.6667, 0.468], ["N", 0.8333, 1.0, 0.468], ["N", 0.6667, 0.1667, 0.468], ["N", 0.8333, 0.5, 0.468], ["N", 0.0, 0.8333, 0.468], ["N", 1.0, 0.3333, 0.468], ["Ga", 0.1667, 0.6667, 0.4268], ["Ga", 0.3333, 1.0, 0.4268], ["Ga", 0.1667, 0.1667, 0.4268], ["Ga", 0.3333, 0.5, 0.4268], ["Ga", 0.5, 0.8333, 0.4268], ["Ga", 0.5, 0.3333, 0.4268], ["Ga", 0.6667, 0.6667, 0.4268], ["Ga", 0.8333, 1.0, 0.4268], ["Ga", 0.6667, 0.1667, 0.4268], ["Ga", 0.8333, 0.5, 0.4268], ["Ga", 0.0, 0.8333, 0.4268], ["Ga", 1.0, 0.3333, 0.4268], ["N", 0.0, 0.5, 0.4133], ["N", 0.1667, 0.8333, 0.4133], ["N", 0.0, 0.0, 0.4133], ["N", 0.1667, 0.3333, 0.4133], ["N", 0.3333, 0.6667, 0.4133], ["N", 0.3333, 0.1667, 0.4133], ["N", 0.5, 0.5, 0.4133], ["N", 0.6667, 0.8333, 0.4133], ["N", 0.5, 0.0, 0.4133], ["N", 0.6667, 0.3333, 0.4133], ["N", 0.8333, 0.6667, 0.4133], ["N", 0.8333, 0.1667, 0.4133], ["Ga", 0.0, 0.5, 0.3721], ["Ga", 0.1667, 0.8333, 0.3721], ["Ga", 0.0, 0.0, 0.3721], ["Ga", 0.1667, 0.3333, 0.3721], ["Ga", 0.3333, 0.6667, 0.3721], ["Ga", 0.3333, 0.1667, 0.3721], ["Ga", 0.5, 0.5, 0.3721], ["Ga", 0.6667, 0.8333, 0.3721], ["Ga", 0.5, 0.0, 0.3721], ["Ga", 0.6667, 0.3333, 0.3721], ["Ga", 0.8333, 0.6667, 0.3721], ["Ga", 0.8333, 0.1667, 0.3721], ["N", 0.1667, 0.6667, 0.3586], ["N", 0.3333, 1.0, 0.3586], ["N", 0.1667, 0.1667, 0.3586], ["N", 0.3333, 0.5, 0.3586], ["N", 0.5, 0.8333, 0.3586], ["N", 0.5, 0.3333, 0.3586], ["N", 0.6667, 0.6667, 0.3586], ["N", 0.8333, 1.0, 0.3586], ["N", 0.6667, 0.1667, 0.3586], ["N", 0.8333, 0.5, 0.3586], ["N", 0.0, 0.8333, 0.3586], ["N", 1.0, 0.3333, 0.3586], ["H", 0.3333, 1.0, 0.3371], ["H", 0.1667, 0.1667, 0.3371], ["H", 0.3333, 0.5, 0.3371], ["H", 0.5, 0.8333, 0.3371], ["H", 0.6667, 0.6667, 0.3371], ["H", 0.6667, 0.1667, 0.3371], ["H", 0.8333, 0.5, 0.3371], ["H", 0.0, 0.8333, 0.3371], ["H", 1.0, 0.3333, 0.3371], ["Ga", 0.0043, 0.5025, 0.0051], ["Ga", 0.1692, 0.8381, 0.9978], ["Ga", 0.9969, 0.9907, 0.998], ["Ga", 0.1725, 0.3319, 0.9992], ["Ga", 0.3406, 0.662, 0.0028], ["Ga", 0.331, 0.1593, 0.006], ["Ga", 0.513, 0.5077, 0.996], ["Ga", 0.673, 0.8398, 0.003], ["Ga", 0.4962, 0.9895, 0.0013], ["Ga", 0.665, 0.3312, 0.0037], ["Ga", 0.8416, 0.6696, 0.9996], ["Ga", 0.8425, 0.1705, 0.9993], ["N", 0.1716, 0.67, 0.0119], ["N", 0.3371, 0.9989, 0.0153], ["N", 0.1641, 0.1601, 0.0125], ["N", 0.3405, 0.4914, 0.0135], ["N", 0.5031, 0.8307, 0.0171], ["N", 0.4989, 0.3318, 0.0125], ["N", 0.6747, 0.6706, 0.013], ["N", 0.8416, 0.0072, 0.0141], ["N", 0.6683, 0.1642, 0.0111], ["N", 0.8328, 0.496, 0.0132], ["N", 0.0059, 0.8346, 0.0149], ["N", 0.0071, 0.3375, 0.0139], ["Ga", 0.1689, 0.6695, 0.0548], ["Ga", 0.3333, 0.9983, 0.0558], ["Ga", 0.164, 0.1649, 0.0547], ["Ga", 0.3347, 0.4981, 0.0545], ["Ga", 0.5008, 0.8331, 0.0564], ["Ga", 0.4997, 0.3347, 0.0553], ["Ga", 0.6674, 0.6671, 0.0543], ["Ga", 0.8351, 0.0008, 0.0548], ["Ga", 0.6668, 0.1648, 0.0545], ["Ga", 0.8334, 0.5011, 0.0557], ["Ga", 0.0013, 0.8346, 0.0547], ["Ga", 0.001, 0.3328, 0.0553], ["N", 0.0, 0.5, 0.0682], ["N", 0.1667, 0.8333, 0.0682], ["N", 0.0, 0.0, 0.0682], ["N", 0.1667, 0.3333, 0.0682], ["N", 0.3333, 0.6667, 0.0682], ["N", 0.3333, 0.1667, 0.0682], ["N", 0.5, 0.5, 0.0682], ["N", 0.6667, 0.8333, 0.0682], ["N", 0.5, 0.0, 0.0682], ["N", 0.6667, 0.3333, 0.0682], ["N", 0.8333, 0.6667, 0.0682], ["N", 0.8333, 0.1667, 0.0682], ["Ga", 0.0, 0.5, 0.1094], ["Ga", 0.1667, 0.8333, 0.1094], ["Ga", 0.0, 0.0, 0.1094], ["Ga", 0.1667, 0.3333, 0.1094], ["Ga", 0.3333, 0.6667, 0.1094], ["Ga", 0.3333, 0.1667, 0.1094], ["Ga", 0.5, 0.5, 0.1094], ["Ga", 0.6667, 0.8333, 0.1094], ["Ga", 0.5, 0.0, 0.1094], ["Ga", 0.6667, 0.3333, 0.1094], ["Ga", 0.8333, 0.6667, 0.1094], ["Ga", 0.8333, 0.1667, 0.1094], ["N", 0.1667, 0.6667, 0.1229], ["N", 0.3333, 1.0, 0.1229], ["N", 0.1667, 0.1667, 0.1229], ["N", 0.3333, 0.5, 0.1229], ["N", 0.5, 0.8333, 0.1229], ["N", 0.5, 0.3333, 0.1229], ["N", 0.6667, 0.6667, 0.1229], ["N", 0.8333, 1.0, 0.1229], ["N", 0.6667, 0.1667, 0.1229], ["N", 0.8333, 0.5, 0.1229], ["N", 0.0, 0.8333, 0.1229], ["N", 1.0, 0.3333, 0.1229], ["Ga", 0.1667, 0.6667, 0.1641], ["Ga", 0.3333, 1.0, 0.1641], ["Ga", 0.1667, 0.1667, 0.1641], ["Ga", 0.3333, 0.5, 0.1641], ["Ga", 0.5, 0.8333, 0.1641], ["Ga", 0.5, 0.3333, 0.1641], ["Ga", 0.6667, 0.6667, 0.1641], ["Ga", 0.8333, 1.0, 0.1641], ["Ga", 0.6667, 0.1667, 0.1641], ["Ga", 0.8333, 0.5, 0.1641], ["Ga", 0.0, 0.8333, 0.1641], ["Ga", 1.0, 0.3333, 0.1641], ["N", 0.0, 0.5, 0.1776], ["N", 0.1667, 0.8333, 0.1776], ["N", 0.0, 0.0, 0.1776], ["N", 0.1667, 0.3333, 0.1776], ["N", 0.3333, 0.6667, 0.1776], ["N", 0.3333, 0.1667, 0.1776], ["N", 0.5, 0.5, 0.1776], ["N", 0.6667, 0.8333, 0.1776], ["N", 0.5, 0.0, 0.1776], ["N", 0.6667, 0.3333, 0.1776], ["N", 0.8333, 0.6667, 0.1776], ["N", 0.8333, 0.1667, 0.1776], ["Ga", 0.0, 0.5, 0.2188], ["Ga", 0.1667, 0.8333, 0.2188], ["Ga", 0.0, 0.0, 0.2188], ["Ga", 0.1667, 0.3333, 0.2188], ["Ga", 0.3333, 0.6667, 0.2188], ["Ga", 0.3333, 0.1667, 0.2188], ["Ga", 0.5, 0.5, 0.2188], ["Ga", 0.6667, 0.8333, 0.2188], ["Ga", 0.5, 0.0, 0.2188], ["Ga", 0.6667, 0.3333, 0.2188], ["Ga", 0.8333, 0.6667, 0.2188], ["Ga", 0.8333, 0.1667, 0.2188], ["N", 0.1667, 0.6667, 0.2323], ["N", 0.3333, 1.0, 0.2323], ["N", 0.1667, 0.1667, 0.2323], ["N", 0.3333, 0.5, 0.2323], ["N", 0.5, 0.8333, 0.2323], ["N", 0.5, 0.3333, 0.2323], ["N", 0.6667, 0.6667, 0.2323], ["N", 0.8333, 1.0, 0.2323], ["N", 0.6667, 0.1667, 0.2323], ["N", 0.8333, 0.5, 0.2323], ["N", 0.0, 0.8333, 0.2323], ["N", 1.0, 0.3333, 0.2323], ["H", 0.3333, 1.0, 0.2537], ["H", 0.1667, 0.1667, 0.2537], ["H", 0.3333, 0.5, 0.2537], ["H", 0.5, 0.8333, 0.2537], ["H", 0.6667, 0.6667, 0.2537], ["H", 0.6667, 0.1667, 0.2537], ["H", 0.8333, 0.5, 0.2537], ["H", 0.0, 0.8333, 0.2537], ["H", 1.0, 0.3333, 0.2537], ["O", 0.3257, 0.6768, 0.6286], ["O", 0.2464, 0.4958, 0.6748], ["O", 0.0858, 0.3908, 0.7306], ["O", 0.846, 0.2794, 0.7621], ["O", 0.5151, 0.2075, 0.8897], ["Si", 0.8568, 0.617, 0.6566], ["O", 0.7653, 0.0181, 0.687], ["O", 0.1508, 0.2297, 0.6728], ["O", 0.8323, 0.4704, 0.6702], ["O", 0.0264, 0.9786, 0.7805], ["O", 0.1661, 0.1772, 0.8149], ["Er", 0.254, 0.3617, 0.7193], ["O", 0.2697, 0.8411, 0.6689], ["O", 0.5167, 0.5734, 0.9198], ["Si", 0.0859, 0.8773, 0.7694], ["O", 0.0639, 0.2532, 0.775], ["Si", 0.6249, 0.6876, 0.6546], ["Si", 0.6026, 0.5604, 0.7852], ["Si", 0.646, 0.5606, 0.9311], ["O", 0.4957, 0.4298, 0.8712], ["Si", 0.136, 0.8565, 0.6599], ["O", 0.5715, 0.4386, 0.7614], ["O", 0.0025, 0.9765, 0.8512], ["O", 0.8789, 0.2046, 0.9616], ["O", 0.0825, 0.5511, 0.8823], ["O", 0.7497, 0.3757, 0.8003], ["O", 0.158, 0.0046, 0.6722], ["O", 0.9038, 0.3859, 0.623], ["Si", 0.6457, 0.3797, 0.824], ["Si", 0.6658, 0.8752, 0.7063], ["O", 0.9862, 0.3262, 0.8504], ["O", 0.5179, 0.3581, 0.7068], ["Si", 0.0177, 0.3621, 0.7613], ["Si", 0.4592, 0.661, 0.9036], ["O", 0.2485, 0.9967, 0.8327], ["O", 0.3393, 0.9754, 0.9135], ["Si", 0.1518, 0.5718, 0.9126], ["O", 0.0636, 0.7459, 0.7891], ["O", 0.4708, 0.5509, 0.6435], ["Er", 0.4607, 0.7333, 0.7633], ["O", 0.1539, 0.3025, 0.9618], ["O", 0.1879, 0.7135, 0.9299], ["O", 0.255, 0.9706, 0.764], ["Si", 0.4996, 0.0632, 0.9008], ["Si", 0.9317, 0.8024, 0.9438], ["O", 0.777, 0.7226, 0.9296], ["O", 0.9778, 0.8029, 0.7428], ["O", 0.1005, 0.5978, 0.8285], ["O", 0.6546, 0.8774, 0.9661], ["O", 0.9705, 0.3252, 0.6701], ["Si", 0.1629, 0.0701, 0.8427], ["Si", 0.7085, 0.2402, 0.7808], ["Er", 0.4032, 0.0295, 0.8035], ["Si", 0.1172, 0.3476, 0.6618], ["O", 0.4647, 0.5714, 0.7908], ["Si", 0.4218, 0.9745, 0.6612], ["O", 0.459, 0.5451, 0.7294], ["O", 0.2945, 0.5685, 0.9076], ["O", 0.6355, 0.3779, 0.6256], ["Er", 0.3624, 0.3927, 0.8367], ["O", 0.4882, 0.2495, 0.8201], ["O", 0.2206, 0.2022, 0.8647], ["Er", 0.4005, 0.1283, 0.7311], ["O", 0.6377, 0.9091, 0.8338], ["O", 0.7031, 0.3961, 0.8562], ["Er", 0.5344, 0.2936, 0.6624], ["O", 0.7088, 0.2111, 0.6637], ["O", 0.1885, 0.3965, 0.6295], ["O", 0.6896, 0.7974, 0.6297], ["Er", 0.9851, 0.1491, 0.8686], ["Si", 0.8536, 0.3528, 0.6548], ["Si", 0.2045, 0.8689, 0.9311], ["O", 0.5257, 0.7326, 0.8739], ["O", 0.2593, 0.1948, 0.7343], ["Si", 0.0274, 0.2902, 0.9425], ["O", 0.1446, 0.8775, 0.6266], ["Si", 0.3243, 0.5507, 0.644], ["O", 0.6087, 0.5019, 0.9641], ["O", 0.5995, 0.7444, 0.6834], ["O", 0.513, 0.8084, 0.922], ["Si", 0.0334, 0.1171, 0.7935], ["O", 0.5129, 0.972, 0.8745], ["O", 0.0556, 0.446, 0.9353], ["O", 0.4441, 0.0915, 0.6847], ["O", 0.928, 0.6856, 0.9659], ["O", 0.2054, 0.9205, 0.9637], ["O", 0.6196, 0.0932, 0.9237], ["O", 0.6361, 0.5201, 0.816], ["O", 0.6435, 0.8989, 0.7793], ["Si", 0.7054, 0.0573, 0.6594], ["O", 0.0306, 0.0642, 0.6292], ["Si", 0.714, 0.9944, 0.8056], ["O", 0.3966, 0.6536, 0.9672], ["Si", 0.4905, 0.8103, 0.9554], ["O", 0.5396, 0.8642, 0.7243], ["O", 0.992, 0.7356, 0.6733], ["Si", 0.812, 0.749, 0.7409], ["O", 0.054, 0.8497, 0.9205], ["O", 0.7317, 0.6067, 0.7218], ["O", 0.5427, 0.9336, 0.661], ["O", 0.5591, 0.1696, 0.7644], ["O", 0.3129, 0.2036, 0.6337], ["Er", 0.762, 0.0216, 0.9281], ["Si", 0.5936, 0.3726, 0.8821], ["O", 0.3091, 0.7624, 0.7906], ["Si", 0.5707, 0.4885, 0.7287], ["O", 0.4488, 0.0492, 0.6301], ["Si", 0.1415, 0.6557, 0.7967], ["O", 0.7811, 0.8622, 0.7258], ["O", 0.6715, 0.4549, 0.912], ["O", 0.254, 0.4958, 0.8488], ["O", 0.9836, 0.1881, 0.9157], ["O", 0.7788, 0.083, 0.6293], ["O", 0.6702, 0.1172, 0.805], ["O", 0.8831, 0.0682, 0.809], ["O", 0.4378, 0.913, 0.9666], ["O", 0.0858, 0.5129, 0.7773], ["Si", 0.105, 0.4889, 0.8515], ["O", 0.9398, 0.9356, 0.9614], ["Si", 0.1605, 0.1162, 0.65], ["Si", 0.6085, 0.9011, 0.8668], ["O", 0.7092, 0.6083, 0.6629], ["O", 0.8923, 0.6429, 0.624], ["O", 0.7576, 0.9848, 0.8832], ["O", 0.7333, 0.7028, 0.7717]]}, "structure_after_r2scan": {"lattice_angstrom": [[9.567, 5.524, 0.0], [-9.567, 5.524, 0.0], [0.0, 0.0, 47.485]], "sites_fractional": [["Ga", 0.9802, 0.487, 0.5906], ["Ga", 0.1564, 0.834, 0.5906], ["Ga", 0.9993, 0.0053, 0.5922], ["Ga", 0.1643, 0.3353, 0.5886], ["Ga", 0.3298, 0.6739, 0.5893], ["Ga", 0.3283, 0.1664, 0.5933], ["Ga", 0.4997, 0.4999, 0.5874], ["Ga", 0.672, 0.8381, 0.5934], ["Ga", 0.4927, 0.0064, 0.5937], ["Ga", 0.6635, 0.3361, 0.5909], ["Ga", 0.835, 0.6625, 0.5897], ["Ga", 0.825, 0.1653, 0.5943], ["N", 0.1548, 0.6624, 0.5788], ["N", 0.3268, 0.0008, 0.5775], ["N", 0.1677, 0.1704, 0.5775], ["N", 0.3337, 0.505, 0.5774], ["N", 0.5021, 0.8405, 0.5796], ["N", 0.4899, 0.3299, 0.577], ["N", 0.6663, 0.6656, 0.5777], ["N", 0.8331, 0.002, 0.5779], ["N", 0.6609, 0.1664, 0.5785], ["N", 0.8258, 0.4952, 0.5744], ["N", 0.9929, 0.8371, 0.5767], ["N", 0.9971, 0.3281, 0.5767], ["Ga", 0.1636, 0.6659, 0.5368], ["Ga", 0.3332, 0.0008, 0.5368], ["Ga", 0.1672, 0.1662, 0.5365], ["Ga", 0.3331, 0.5004, 0.5357], ["Ga", 0.5022, 0.8363, 0.5374], ["Ga", 0.4985, 0.3316, 0.5361], ["Ga", 0.6679, 0.6675, 0.5363], ["Ga", 0.834, 0.0008, 0.5372], ["Ga", 0.6663, 0.1664, 0.5374], ["Ga", 0.8323, 0.4991, 0.535], ["Ga", 0.9989, 0.8346, 0.5363], ["Ga", 0.9984, 0.3315, 0.5362], ["N", 0.0, 0.5, 0.5227], ["N", 0.1667, 0.8333, 0.5227], ["N", 0.0, 0.0, 0.5227], ["N", 0.1667, 0.3333, 0.5227], ["N", 0.3333, 0.6667, 0.5227], ["N", 0.3333, 0.1667, 0.5227], ["N", 0.5, 0.5, 0.5227], ["N", 0.6667, 0.8333, 0.5227], ["N", 0.5, 0.0, 0.5227], ["N", 0.6667, 0.3333, 0.5227], ["N", 0.8333, 0.6667, 0.5227], ["N", 0.8333, 0.1667, 0.5227], ["Ga", 0.0, 0.5, 0.4815], ["Ga", 0.1667, 0.8333, 0.4815], ["Ga", 0.0, 0.0, 0.4815], ["Ga", 0.1667, 0.3333, 0.4815], ["Ga", 0.3333, 0.6667, 0.4815], ["Ga", 0.3333, 0.1667, 0.4815], ["Ga", 0.5, 0.5, 0.4815], ["Ga", 0.6667, 0.8333, 0.4815], ["Ga", 0.5, 0.0, 0.4815], ["Ga", 0.6667, 0.3333, 0.4815], ["Ga", 0.8333, 0.6667, 0.4815], ["Ga", 0.8333, 0.1667, 0.4815], ["N", 0.1667, 0.6667, 0.468], ["N", 0.3333, 1.0, 0.468], ["N", 0.1667, 0.1667, 0.468], ["N", 0.3333, 0.5, 0.468], ["N", 0.5, 0.8333, 0.468], ["N", 0.5, 0.3333, 0.468], ["N", 0.6667, 0.6667, 0.468], ["N", 0.8333, 1.0, 0.468], ["N", 0.6667, 0.1667, 0.468], ["N", 0.8333, 0.5, 0.468], ["N", 0.0, 0.8333, 0.468], ["N", 1.0, 0.3333, 0.468], ["Ga", 0.1667, 0.6667, 0.4268], ["Ga", 0.3333, 1.0, 0.4268], ["Ga", 0.1667, 0.1667, 0.4268], ["Ga", 0.3333, 0.5, 0.4268], ["Ga", 0.5, 0.8333, 0.4268], ["Ga", 0.5, 0.3333, 0.4268], ["Ga", 0.6667, 0.6667, 0.4268], ["Ga", 0.8333, 1.0, 0.4268], ["Ga", 0.6667, 0.1667, 0.4268], ["Ga", 0.8333, 0.5, 0.4268], ["Ga", 0.0, 0.8333, 0.4268], ["Ga", 1.0, 0.3333, 0.4268], ["N", 0.0, 0.5, 0.4133], ["N", 0.1667, 0.8333, 0.4133], ["N", 0.0, 0.0, 0.4133], ["N", 0.1667, 0.3333, 0.4133], ["N", 0.3333, 0.6667, 0.4133], ["N", 0.3333, 0.1667, 0.4133], ["N", 0.5, 0.5, 0.4133], ["N", 0.6667, 0.8333, 0.4133], ["N", 0.5, 0.0, 0.4133], ["N", 0.6667, 0.3333, 0.4133], ["N", 0.8333, 0.6667, 0.4133], ["N", 0.8333, 0.1667, 0.4133], ["Ga", 0.0, 0.5, 0.3721], ["Ga", 0.1667, 0.8333, 0.3721], ["Ga", 0.0, 0.0, 0.3721], ["Ga", 0.1667, 0.3333, 0.3721], ["Ga", 0.3333, 0.6667, 0.3721], ["Ga", 0.3333, 0.1667, 0.3721], ["Ga", 0.5, 0.5, 0.3721], ["Ga", 0.6667, 0.8333, 0.3721], ["Ga", 0.5, 0.0, 0.3721], ["Ga", 0.6667, 0.3333, 0.3721], ["Ga", 0.8333, 0.6667, 0.3721], ["Ga", 0.8333, 0.1667, 0.3721], ["N", 0.1667, 0.6667, 0.3586], ["N", 0.3333, 1.0, 0.3586], ["N", 0.1667, 0.1667, 0.3586], ["N", 0.3333, 0.5, 0.3586], ["N", 0.5, 0.8333, 0.3586], ["N", 0.5, 0.3333, 0.3586], ["N", 0.6667, 0.6667, 0.3586], ["N", 0.8333, 1.0, 0.3586], ["N", 0.6667, 0.1667, 0.3586], ["N", 0.8333, 0.5, 0.3586], ["N", 0.0, 0.8333, 0.3586], ["N", 1.0, 0.3333, 0.3586], ["H", 0.3333, 1.0, 0.3371], ["H", 0.1667, 0.1667, 0.3371], ["H", 0.3333, 0.5, 0.3371], ["H", 0.5, 0.8333, 0.3371], ["H", 0.6667, 0.6667, 0.3371], ["H", 0.6667, 0.1667, 0.3371], ["H", 0.8333, 0.5, 0.3371], ["H", 0.0, 0.8333, 0.3371], ["H", 1.0, 0.3333, 0.3371], ["Ga", 0.0042, 0.5028, 0.0039], ["Ga", 0.1689, 0.8382, 0.9969], ["Ga", 0.9964, 0.9905, 0.9976], ["Ga", 0.172, 0.3326, 0.9987], ["Ga", 0.3414, 0.6628, 0.0018], ["Ga", 0.331, 0.1596, 0.0048], ["Ga", 0.5135, 0.508, 0.9947], ["Ga", 0.6735, 0.8407, 0.0016], ["Ga", 0.496, 0.9895, 0.0007], ["Ga", 0.6656, 0.3317, 0.0034], ["Ga", 0.8424, 0.6704, 0.9989], ["Ga", 0.8425, 0.1713, 0.9986], ["N", 0.1721, 0.6702, 0.0116], ["N", 0.3369, 0.9991, 0.0149], ["N", 0.1643, 0.1607, 0.0123], ["N", 0.341, 0.4927, 0.0129], ["N", 0.5039, 0.831, 0.0166], ["N", 0.4992, 0.3325, 0.0122], ["N", 0.6748, 0.671, 0.0123], ["N", 0.8412, 0.0075, 0.0137], ["N", 0.6684, 0.1646, 0.0113], ["N", 0.8335, 0.4971, 0.0131], ["N", 0.0064, 0.8349, 0.0146], ["N", 0.0067, 0.3381, 0.0138], ["Ga", 0.1689, 0.6695, 0.0543], ["Ga", 0.3333, 0.9985, 0.0553], ["Ga", 0.1641, 0.1648, 0.0543], ["Ga", 0.3349, 0.4983, 0.0539], ["Ga", 0.5009, 0.8331, 0.0559], ["Ga", 0.4993, 0.3347, 0.0548], ["Ga", 0.6674, 0.6674, 0.0537], ["Ga", 0.8348, 0.0007, 0.0543], ["Ga", 0.6668, 0.1647, 0.0542], ["Ga", 0.8336, 0.5013, 0.0553], ["Ga", 0.0014, 0.8346, 0.0544], ["Ga", 0.0009, 0.333, 0.0549], ["N", 0.0, 0.5, 0.0682], ["N", 0.1667, 0.8333, 0.0682], ["N", 0.0, 0.0, 0.0682], ["N", 0.1667, 0.3333, 0.0682], ["N", 0.3333, 0.6667, 0.0682], ["N", 0.3333, 0.1667, 0.0682], ["N", 0.5, 0.5, 0.0682], ["N", 0.6667, 0.8333, 0.0682], ["N", 0.5, 0.0, 0.0682], ["N", 0.6667, 0.3333, 0.0682], ["N", 0.8333, 0.6667, 0.0682], ["N", 0.8333, 0.1667, 0.0682], ["Ga", 0.0, 0.5, 0.1094], ["Ga", 0.1667, 0.8333, 0.1094], ["Ga", 0.0, 0.0, 0.1094], ["Ga", 0.1667, 0.3333, 0.1094], ["Ga", 0.3333, 0.6667, 0.1094], ["Ga", 0.3333, 0.1667, 0.1094], ["Ga", 0.5, 0.5, 0.1094], ["Ga", 0.6667, 0.8333, 0.1094], ["Ga", 0.5, 0.0, 0.1094], ["Ga", 0.6667, 0.3333, 0.1094], ["Ga", 0.8333, 0.6667, 0.1094], ["Ga", 0.8333, 0.1667, 0.1094], ["N", 0.1667, 0.6667, 0.1229], ["N", 0.3333, 1.0, 0.1229], ["N", 0.1667, 0.1667, 0.1229], ["N", 0.3333, 0.5, 0.1229], ["N", 0.5, 0.8333, 0.1229], ["N", 0.5, 0.3333, 0.1229], ["N", 0.6667, 0.6667, 0.1229], ["N", 0.8333, 1.0, 0.1229], ["N", 0.6667, 0.1667, 0.1229], ["N", 0.8333, 0.5, 0.1229], ["N", 0.0, 0.8333, 0.1229], ["N", 1.0, 0.3333, 0.1229], ["Ga", 0.1667, 0.6667, 0.1641], ["Ga", 0.3333, 1.0, 0.1641], ["Ga", 0.1667, 0.1667, 0.1641], ["Ga", 0.3333, 0.5, 0.1641], ["Ga", 0.5, 0.8333, 0.1641], ["Ga", 0.5, 0.3333, 0.1641], ["Ga", 0.6667, 0.6667, 0.1641], ["Ga", 0.8333, 1.0, 0.1641], ["Ga", 0.6667, 0.1667, 0.1641], ["Ga", 0.8333, 0.5, 0.1641], ["Ga", 0.0, 0.8333, 0.1641], ["Ga", 1.0, 0.3333, 0.1641], ["N", 0.0, 0.5, 0.1776], ["N", 0.1667, 0.8333, 0.1776], ["N", 0.0, 0.0, 0.1776], ["N", 0.1667, 0.3333, 0.1776], ["N", 0.3333, 0.6667, 0.1776], ["N", 0.3333, 0.1667, 0.1776], ["N", 0.5, 0.5, 0.1776], ["N", 0.6667, 0.8333, 0.1776], ["N", 0.5, 0.0, 0.1776], ["N", 0.6667, 0.3333, 0.1776], ["N", 0.8333, 0.6667, 0.1776], ["N", 0.8333, 0.1667, 0.1776], ["Ga", 0.0, 0.5, 0.2188], ["Ga", 0.1667, 0.8333, 0.2188], ["Ga", 0.0, 0.0, 0.2188], ["Ga", 0.1667, 0.3333, 0.2188], ["Ga", 0.3333, 0.6667, 0.2188], ["Ga", 0.3333, 0.1667, 0.2188], ["Ga", 0.5, 0.5, 0.2188], ["Ga", 0.6667, 0.8333, 0.2188], ["Ga", 0.5, 0.0, 0.2188], ["Ga", 0.6667, 0.3333, 0.2188], ["Ga", 0.8333, 0.6667, 0.2188], ["Ga", 0.8333, 0.1667, 0.2188], ["N", 0.1667, 0.6667, 0.2323], ["N", 0.3333, 1.0, 0.2323], ["N", 0.1667, 0.1667, 0.2323], ["N", 0.3333, 0.5, 0.2323], ["N", 0.5, 0.8333, 0.2323], ["N", 0.5, 0.3333, 0.2323], ["N", 0.6667, 0.6667, 0.2323], ["N", 0.8333, 1.0, 0.2323], ["N", 0.6667, 0.1667, 0.2323], ["N", 0.8333, 0.5, 0.2323], ["N", 0.0, 0.8333, 0.2323], ["N", 1.0, 0.3333, 0.2323], ["H", 0.3333, 1.0, 0.2537], ["H", 0.1667, 0.1667, 0.2537], ["H", 0.3333, 0.5, 0.2537], ["H", 0.5, 0.8333, 0.2537], ["H", 0.6667, 0.6667, 0.2537], ["H", 0.6667, 0.1667, 0.2537], ["H", 0.8333, 0.5, 0.2537], ["H", 0.0, 0.8333, 0.2537], ["H", 1.0, 0.3333, 0.2537], ["O", 0.3251, 0.6751, 0.6281], ["O", 0.2495, 0.4975, 0.674], ["O", 0.0629, 0.388, 0.7242], ["O", 0.8311, 0.2656, 0.7586], ["O", 0.5032, 0.2056, 0.8887], ["Si", 0.8565, 0.6046, 0.6554], ["O", 0.7553, 0.9995, 0.6863], ["O", 0.1596, 0.2315, 0.6733], ["O", 0.8469, 0.4651, 0.6689], ["O", 0.0225, 0.9695, 0.7752], ["O", 0.1592, 0.1788, 0.8078], ["Er", 0.2267, 0.3361, 0.7228], ["O", 0.256, 0.8239, 0.6669], ["O", 0.5161, 0.5796, 0.9179], ["Si", 0.076, 0.8609, 0.7658], ["O", 0.0646, 0.2466, 0.7646], ["Si", 0.6267, 0.6762, 0.6529], ["Si", 0.5837, 0.5349, 0.7819], ["Si", 0.6413, 0.5597, 0.929], ["O", 0.4833, 0.4243, 0.8684], ["Si", 0.1283, 0.8515, 0.6593], ["O", 0.5543, 0.4141, 0.7582], ["O", 0.9855, 0.9833, 0.8441], ["O", 0.8772, 0.2085, 0.9609], ["O", 0.0797, 0.5458, 0.8797], ["O", 0.7361, 0.3565, 0.798], ["O", 0.1549, 0.0003, 0.6722], ["O", 0.8848, 0.3579, 0.6208], ["Si", 0.6295, 0.3569, 0.8216], ["Si", 0.6575, 0.8545, 0.7053], ["O", 0.9851, 0.3161, 0.8494], ["O", 0.5099, 0.3334, 0.7038], ["Si", 0.0013, 0.3539, 0.7553], ["Si", 0.4594, 0.6674, 0.9015], ["O", 0.2238, 0.9855, 0.8252], ["O", 0.339, 0.9714, 0.9121], ["Si", 0.1481, 0.571, 0.9102], ["O", 0.0532, 0.7317, 0.7863], ["O", 0.4718, 0.5481, 0.6392], ["Er", 0.443, 0.7114, 0.7615], ["O", 0.1516, 0.3049, 0.9615], ["O", 0.1781, 0.7105, 0.9276], ["O", 0.2452, 0.9508, 0.76], ["Si", 0.499, 0.0657, 0.899], ["Si", 0.9297, 0.8013, 0.9433], ["O", 0.7763, 0.7195, 0.9289], ["O", 0.9644, 0.7779, 0.7401], ["O", 0.0877, 0.5803, 0.8253], ["O", 0.6563, 0.879, 0.9647], ["O", 0.9687, 0.3087, 0.6669], ["Si", 0.1465, 0.0674, 0.8352], ["Si", 0.693, 0.2233, 0.7775], ["Er", 0.3853, 0.0116, 0.7988], ["Si", 0.1234, 0.347, 0.6618], ["O", 0.4446, 0.5454, 0.787], ["Si", 0.4117, 0.9538, 0.6607], ["O", 0.4373, 0.5138, 0.7259], ["O", 0.295, 0.5757, 0.9057], ["O", 0.6348, 0.3641, 0.6265], ["Er", 0.3542, 0.388, 0.8332], ["O", 0.4769, 0.2215, 0.8181], ["O", 0.2111, 0.1962, 0.8583], ["Er", 0.389, 0.1129, 0.7284], ["O", 0.6651, 0.9248, 0.8338], ["O", 0.6892, 0.3838, 0.8538], ["Er", 0.5191, 0.2632, 0.6609], ["O", 0.7037, 0.1967, 0.6639], ["O", 0.1912, 0.3941, 0.629], ["O", 0.6997, 0.7905, 0.6289], ["Er", 0.988, 0.1467, 0.8681], ["Si", 0.8481, 0.3363, 0.6539], ["Si", 0.2026, 0.8682, 0.9296], ["O", 0.5284, 0.7404, 0.8722], ["O", 0.2447, 0.1711, 0.7321], ["Si", 0.0261, 0.2913, 0.9416], ["O", 0.1385, 0.8801, 0.6261], ["Si", 0.326, 0.5497, 0.6433], ["O", 0.602, 0.4999, 0.9622], ["O", 0.5944, 0.7267, 0.6816], ["O", 0.5124, 0.8133, 0.9207], ["Si", 0.029, 0.1124, 0.7855], ["O", 0.5198, 0.979, 0.8728], ["O", 0.0547, 0.4458, 0.9333], ["O", 0.4345, 0.0679, 0.6846], ["O", 0.9289, 0.6854, 0.9654], ["O", 0.2076, 0.9184, 0.9626], ["O", 0.6199, 0.0996, 0.922], ["O", 0.6093, 0.4907, 0.813], ["O", 0.6206, 0.8606, 0.7805], ["Si", 0.6948, 0.0401, 0.6592], ["O", 0.0331, 0.0713, 0.6292], ["Si", 0.7079, 0.9813, 0.802], ["O", 0.3961, 0.6572, 0.9661], ["Si", 0.4919, 0.8132, 0.954], ["O", 0.5295, 0.8378, 0.7235], ["O", 0.9823, 0.7332, 0.6722], ["Si", 0.7984, 0.7238, 0.7386], ["O", 0.053, 0.8546, 0.92], ["O", 0.7144, 0.5844, 0.719], ["O", 0.5325, 0.9136, 0.6607], ["O", 0.5434, 0.1551, 0.7613], ["O", 0.3136, 0.1976, 0.6337], ["Er", 0.7601, 0.0299, 0.9272], ["Si", 0.5822, 0.3691, 0.8794], ["O", 0.297, 0.7464, 0.7878], ["Si", 0.5533, 0.4632, 0.7254], ["O", 0.4458, 0.0382, 0.6304], ["Si", 0.1292, 0.6401, 0.7936], ["O", 0.7743, 0.8431, 0.7243], ["O", 0.6646, 0.4565, 0.9088], ["O", 0.253, 0.4941, 0.8462], ["O", 0.9828, 0.1853, 0.9156], ["O", 0.7572, 0.061, 0.6279], ["O", 0.6517, 0.0938, 0.8], ["O", 0.8757, 0.0687, 0.7979], ["O", 0.4434, 0.9188, 0.9657], ["O", 0.0742, 0.4987, 0.7736], ["Si", 0.1013, 0.4801, 0.8491], ["O", 0.9377, 0.9328, 0.9615], ["Si", 0.1611, 0.1152, 0.6504], ["Si", 0.6179, 0.9096, 0.8657], ["O", 0.7064, 0.5918, 0.6601], ["O", 0.8989, 0.6282, 0.6227], ["O", 0.7613, 0.9875, 0.8842], ["O", 0.7192, 0.6758, 0.7693]]}, "definitions": "The barrier for holes is the channel's valence edge less the insulator's, and that for electrons is the insulator's conduction edge less the channel's. By our own rule, the glass's valence edge passes over one filled level for every 20 anions, which in oxides usually puts it 0.2 to 0.7 eV under the highest, and with nitrogen can put it further. Its conduction edge passes over up to as many empty levels that are spread over fewer than ten atoms.", "run_times": ["r²SCAN and HSE06 on the channel's crystal in our DFT code (4 atoms): 11 s on 16 vCPUs (Intel Xeon).", "melt, quench and vibrations of the glass with PET-MAD, 6 runs (116 atoms): 2,197 to 2,399 s each on 4 vCPUs (AMD EPYC).", "r²SCAN relaxation of the glass in our DFT code, 6 runs (116 atoms): 163 to 704 s each on 16 vCPUs (AMD EPYC, Intel Xeon).", "levels of the glass in our DFT code, once with HSE06 and twice with dielectric-dependent PBE0, 6 runs (116 atoms): 194 to 747 s each on 16 vCPUs (AMD EPYC, Intel Xeon).", "melt and quench of the insulator on the channel with PET-MAD, 10 runs (293 atoms): 1,230 to 1,949 s each on 16 vCPUs (AMD EPYC).", "r²SCAN relaxation of the stack in our DFT code, 10 runs (383 atoms): 354 to 1,063 s each on 16 vCPUs (AMD EPYC, Intel Xeon)."]}